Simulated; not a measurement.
{"formula": "Sb2S3", "space_group": "C2/m", "property": "self-trapping of a carrier as a small polaron", "of": {"carrier": "electron"}, "method": {"name": "r²SCAN+rVV10 supercell at one k-point, searched from several distortions in PBEsol, with the carrier's self-interaction avoided by taking its energy from an orbital of the distorted, neutral cell and its forces from a run with a twentieth of it", "program": "VASP 6.6.1, with our DFT code for the permittivities", "known_error": "In 34 cases in oxides and halides, of which only three were free holes, it agreed with measurement on whether a carrier traps itself."}, "notes": ["A starting distortion around a single atom was calculated for Sb, and for no other element.", "Only a few of the crystal's bonds and sites were distorted, so a trap elsewhere isn't ruled out.", "The values leave out spin–orbit coupling.", "The remaining notes are on the crystal's structure and ground state.", "The gap in r²SCAN+rVV10 is typically 20 to 30% too narrow, by our tests."], "caution": "The crystal's structure or ground state is in some doubt; see the notes after the results.", "values": {"trapping_energy_eV": 0.0}, "structure": {"cell": {"a": 13.762, "b": 3.805, "c": 11.176, "beta": 80.95}, "sites": [["Sb", "4i", 0.1284, 0, 0.4894], ["Sb", "4i", 0.2847, 0, 0.8319], ["S", "4i", 0.1342, 0, 1.0729], ["S", "4i", 0.2925, 0, 0.3682], ["S", "4i", 0.4263, 0, 0.6556]], "relaxed_in": "r²SCAN+rVV10", "starting_structure": "a guess, made by putting other elements into a known structure and scaling its cell"}, "ground_state": {"method": "r²SCAN+rVV10", "program": "our DFT code", "energy_above_hull_meV_per_atom": 50, "magnetic_order": "none"}, "notes_on_the_results": {"notes": ["The supercell has 50 atoms, and its images lie 11.2 Å apart. In that cell, at one mean-value k-point, away from Γ, VASP relaxed four starting distortions with PBEsol, in which none bound the electron, and then the likeliest of them with r²SCAN+rVV10. In r²SCAN+rVV10, at that k-point, the undistorted cell's lowest empty orbital is 68% on Sb and 32% on S, counting only what lies within spheres about the atoms, which would miss much of it if it is s-like.", "No self-trapped electron was found. From the likeliest starting structure it spread too far to count as localised in both functionals, even when the forces that it exerts on the atoms were artificially increased. So the trapping energy is given as 0. A large polaron, wider than the cell, isn't ruled out.", "The remaining notes are on the crystal's structure and ground state.", "The crystal's relaxation moved far from the starting structure.", "Started from a learned potential's guess instead, DFT relaxes the crystal into another form, with space group C2/m and 26.08 Å³ per atom, which is 12 meV per atom lower.", "The crystal lies 50 meV per atom above another structure of this formula, one from the Materials Project in space group Pnma."]}, "run_times": {"this_property": ["Our DFT code, r²SCAN single point, 2 runs (10 atoms): 7 s (36 k-points) and 14 s (144 k-points) on 4 vCPUs (AMD EPYC).", "Our DFT code, r²SCAN single point with band energies (10 atoms, 36 k-points, bands at 98 k-points): 6 s on 16 vCPUs (AMD EPYC).", "Our DFT code, r²SCAN single point with band energies, 2 runs (10 atoms, 36 k-points): 9 s (bands at 15 k-points) and 12 s (bands at 31 k-points) on 4 vCPUs (AMD EPYC).", "Our DFT code, r²SCAN DFPT Γ-point phonons, permittivity and Born charges with their ground state (10 atoms, 96 k-points, further k-points of its own for the field's response): 47 s on 16 vCPUs (AMD EPYC).", "Our DFT code, r²SCAN DFPT Γ-point phonons with their ground state (10 atoms, 405 k-points): 82 s on 16 vCPUs (AMD EPYC)."]}}